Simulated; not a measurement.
{"formula": "Ti2FeCoIr2Al2", "space_group": "P-4m2", "property": "relaxed structure and formation energy", "method": {"name": "r²SCAN", "program": "dft", "known_error": "On magnetic metals in our tests, it missed measured formation enthalpies by 0.08 eV per atom and volumes by 2% on average. Its competing phases and elements may have used any of our builds. Put on one zero, their energies agreed within 0.13 meV per atom in nine of ten, but about one magnetic run in fifty ended in another state."}, "notes": ["A learned potential took the relaxation's first steps, and DFT finished it. No distortion of lower symmetry was looked for, except any that an order of spins or orbitals brings, so the crystal may be unstable against one.", "The values with spin–orbit coupling rest on a further run, with no atom moved and the spins started along c. All the others leave it out.", "The hull is built from a list of measured and predicted phases of these elements, in the same method. Most of those were relaxed by a learned potential and then loosely by DFT, which in a few left the potential's cell as it was.", "In our tests the cohesive energies of 22 transition metals missed by 0.4 eV per atom on average, and a compound carries its elements' errors in proportion.", "The states at the Fermi level are averaged over about 0.1 eV.", "A label such as Ir1 counts that element's sites, in the structure's order.", "Our list of phases has no other structure of this formula, so none was compared.", "r²SCAN puts the magnetic metals Cr, Fe and Co too low in energy beside many of their compounds, so one that has been made can seem unstable, most of all where that element is among its competing phases. In our tests, the formation energies of CoSb, Co₂P, Zr₂Co, HfCo₂, FeGe, FeSi and Cr₃Si lay about 0.1 to 0.2 eV per atom above measured ones, but those of Pt's alloys with Cr or Fe (CrPt₃, FePt, FePt₃ and Fe₃Pt) lay about as far below.", "r²SCAN can give a metal moments that are too large, or that the real one lacks, and can choose the wrong order."], "values": {"formation_energy_eV_per_atom": -0.845, "energy_above_hull_meV_per_atom": 0, "cohesive_energy_eV_per_atom": 5.87, "band_gap_eV": 0.0, "states_at_fermi_level_per_eV_per_atom": 0.15, "unenhanced_sommerfeld_coefficient_mJ_per_K2_per_mol_of_atoms": 0.34, "density_g_per_cm3": 10.13, "volume_Å3_per_atom": 13.29, "magnetic_order": "antiferromagnetic", "kind_of_order_is_decided_in_this_method": true, "net_moment_μB_per_formula_unit": 0.0, "formation_energy_with_spin_orbit_eV_per_atom": -0.839, "band_gap_with_spin_orbit_eV": 0.0, "states_at_fermi_level_with_spin_orbit_per_eV_per_atom": 0.15, "dimensions_of_bonding": 3, "is_polar": false, "nearest_neighbours_Å": {"Co–Al": 2.58, "Ir–Al": 2.58, "Ti–Fe": 2.58, "Ti–Ir": 2.58}, "neighbours": {"Ti": "2 Fe at 2.58 Å, 4 Ir (2 at 2.58 and 2 at 2.59 Å), 2 Co at 2.59 Å and 6 Al (5 at 2.98 and 1 at 2.99 Å)", "Fe": "4 Ti at 2.58 Å, 4 Al at 2.59 Å and 6 Ir (4 at 2.98 and 2 at 2.99 Å)", "Co": "4 Al at 2.58 Å, 4 Ti at 2.59 Å and 6 Ir (4 at 2.98 and 2 at 2.99 Å)", "Ir1": "4 Ti at 2.58 Å, 4 Al at 2.59 Å, 4 Fe at 2.98 Å and 2 Co at 2.99 Å", "Ir2": "4 Al at 2.58 Å, 4 Ti at 2.59 Å, 4 Co at 2.98 Å and 2 Fe at 2.99 Å", "Al": "2 Co at 2.58 Å, 4 Ir (2 at 2.58 and 2 at 2.59 Å), 2 Fe at 2.59 Å and 6 Ti (5 at 2.98 and 1 at 2.99 Å)"}, "lowest_mixture_of_other_formulas": [{"formula": "TiCoIrAl", "space_group": "F-43m", "share_of_atoms": 0.5, "formation_energy_eV_per_atom": -0.901, "structure_is_from": "Alexandria"}, {"formula": "TiFeIrAl", "space_group": "F-43m", "share_of_atoms": 0.5, "formation_energy_eV_per_atom": -0.789, "structure_is_from": "Alexandria"}], "energy_above_that_mixture_meV_per_atom": 0}, "structure": {"cell": {"a": 4.219, "c": 5.972}, "sites": [["Ti", "2g", 0, 0.5, 0.2489], ["Fe", "1a", 0, 0, 0], ["Co", "1c", 0.5, 0.5, 0.5], ["Ir", "1b", 0.5, 0.5, 0], ["Ir", "1d", 0, 0, 0.5], ["Al", "2g", 0, 0.5, 0.7492]], "relaxed_in": "r²SCAN", "before_relaxation": {"source": "a calculated one from the Open Quantum Materials Database", "space_group": "P-4m2", "cell": {"a": 4.236, "c": 5.993}, "sites": [["Ti", "2g", 0, 0.5, 0.2495], ["Fe", "1a", 0, 0, 0], ["Co", "1c", 0.5, 0.5, 0.5], ["Ir", "1b", 0.5, 0.5, 0], ["Ir", "1d", 0, 0, 0.5], ["Al", "2g", 0, 0.5, 0.7499]]}}, "notes_on_the_results": {"notes": ["The formation energy is relative to ω-Ti (lower in r²SCAN than its usual form), ferromagnetic bcc Fe, ferromagnetic fcc Co (lower in r²SCAN than its usual form), fcc Ir and fcc Al.", "Its electrons could fill whole bands, but these overlap the next by at least 0.95 eV."]}, "run_times": {"relaxation_and_ground_state": ["The learned potential PET-OMat, first guess at the structure, which DFT may not use (8 atoms): 8 s on 4 vCPUs (AMD EPYC).", "r²SCAN single point, 10 runs: from 6 s (8 atoms, 294 k-points, light settings) to 46 s (8 atoms, 864 k-points, spin-polarised) on 4 vCPUs (AMD EPYC), summing to 3.5 min.", "r²SCAN single point, 6 runs (16 atoms, spin-polarised): from 13 s (128 k-points, light settings) to 26 s (432 k-points) on 16 vCPUs (AMD EPYC), summing to 1.8 min.", "r²SCAN relaxation (8 atoms, 392 k-points, spin-polarised, 5 steps): 14 s on 16 vCPUs (AMD EPYC).", "r²SCAN single point, 2 runs (8 atoms, 256 k-points, spin-polarised, light settings): 37 to 44 s each on 4 vCPUs (AMD EPYC).", "r²SCAN single point with band energies (16 atoms, 432 k-points, bands at 123 k-points, spin-polarised): 44 s on 16 vCPUs (AMD EPYC).", "r²SCAN single point with density of states (16 atoms, 5×5×5 k-mesh, 10×10×10 k-mesh for the density of states, spin-polarised): 25 s on 16 vCPUs (AMD EPYC).", "r²SCAN+SOC single point with density of states (16 atoms, 5×5×5 k-mesh, 10×10×10 k-mesh for the density of states): 65 s on 16 vCPUs (AMD EPYC).", "Together these used 88 vCPU-minutes."]}}